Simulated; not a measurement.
{"formula": "K3Bi3PuS8", "space_group": "R-3m", "property": "magnetic ordering temperature, exchange couplings and magnons", "method": {"name": "r²SCAN+rVV10 fit to collinear orders' energies, with a classical Monte Carlo", "program": "The DFT code and UppASD 6.0.2", "known_error": "Our tests had too few crystals with such spins to give its error."}, "notes": ["These values belong to the calculated collinear order, which may well not be the real one, and another order would have others.", "The couplings are from the energies of collinear orders, with the relaxed crystal held. 6 runs were made, in cells of up to 30 atoms. The k-meshes have 24 to 36 points.", "The Curie–Weiss temperature is much rougher than an ordering temperature, and can have the wrong sign where couplings compete.", "With the same couplings, quantum spins S would have mean-field and Curie–Weiss temperatures (S + 1)/S times as large as these classical ones.", "The remaining notes are on the crystal's structure and ground state.", "A partly filled 5f shell has several states in r²SCAN, and a calculation can end in one that is up to 0.1 eV per atom above the lowest, with another gap and another ranking of the magnetic orders.", "r²SCAN puts the filled 5f levels of plutonium too high and the empty ones too low, so the real gap may be much wider than r²SCAN's.", "r²SCAN+rVV10 can choose the wrong magnetic order, or give one to a crystal that really has none."], "caution": "Some of these results are doubtful; see the notes after them.", "values": {"neel_temperature_K": null}, "structure": {"cell": {"a": 8.115, "c": 22.317}, "sites": [["K", "9d", 0.5, 0, 0.5], ["Bi", "9e", 0.5, 0, 0], ["Pu", "3a", 0, 0, 0], ["S", "6c", 0, 0, 0.2622], ["S", "18h", 0.1597, 0.8403, 0.0678]], "relaxed_in": "r²SCAN+rVV10", "starting_structure": "a calculated one from the Alexandria database"}, "ground_state": {"method": "r²SCAN+rVV10", "program": "dft", "energy_above_hull_meV_per_atom": 19, "magnetic_order": "antiferromagnetic", "kind_of_order_is_decided_in_this_method": false}, "notes_on_the_results": {"notes": ["The fit is too poor for any of the figures below to be given as a value. Such a misfit comes from couplings of more than two spins, from orbitals that are filled differently in different orders, or from longer couplings than could be fitted.", "They are fitted to E = −Σ J e·e over pairs of unit vectors, so a positive J favours parallel spins. There are 2 couplings, out to 8.8 Å, which take in those of longer bonds. The fit misses the energies by 45 meV per spin, where those energies span 290 meV per spin. The spins are Pu 4.0 μB, by the orders' net moments. Spin–orbit coupling is left out, and the functional describes the f moments of Pu badly, so what follows may be far from the truth.", "The chief couplings in meV, each with the first atom's number of such neighbours and how their spins lie: Pu–Pu −32.8 (6 at 8.12 Å, 67% opposed), +43.6 (6 at 8.79 Å, 33% opposed).", "All of one atom's couplings add up to: Pu +153 meV. In such a sum each counts as positive where it favours this order. In the model, parallel spins lie 44 meV per spin above this order, with the structure held.", "Cooled in UppASD, the model ends in a spiral or canted state, 1.8 meV per spin below this order. That gain is 2.3% of the cooled state's energy. In that state the Pu–Pu pairs at 8.12 Å that are opposed in this order have a mean cosine of −0.38, and the Pu–Pu pairs at 8.79 Å that are opposed in this order have a mean cosine of +0.17. The gain is under twice what the fit misses its own energies by, so it doesn't show which state is really lower.", "In a classical Monte Carlo (UppASD) the cooled state orders at 237 K, against 604 K in mean field. That state isn't the collinear order that was calculated. In one direction the order has next to no stiffness, so the Monte Carlo's figure depends much on the shape of the sample that was simulated, and isn't given as a value. The Curie–Weiss temperature is +251 K for these classical spins.", "The remaining notes are on the crystal's structure and ground state.", "The ground state's moments on plutonium are the spins alone, without the orbital moments that spin–orbit coupling brings. The real moments on plutonium, and their order, may be quite different, or they may vanish.", "The magnetic order is undecided, since the lowest states are too close to rank with confidence.", "The ground state's band edges weren't searched for again with spin–orbit coupling, so its gap with that may be too wide."]}, "run_times": {"this_property": ["r²SCAN+rVV10 single point, 7 runs (30 atoms, spin-polarised): from 45 s to 5.0 min (both of those: 36 k-points) on 16 vCPUs, summing to 14 min.", "UppASD, classical Heisenberg Monte Carlo temperature scan with the model's ground state (2 spins and 12 couplings per cell, supercells of some thousands of spins): 57 s on 16 vCPUs (Intel Xeon).", "Together these used 4.0 vCPU-hours."]}}